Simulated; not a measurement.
{"formula": "BiInO3", "space_group": "Pna2_1", "property": "Bader charges", "method": {"name": "r²SCAN, with Bader's analysis of the density", "program": "our DFT code", "known_error": "In our tests on over 100 crystals, our DFT code's and VASP's mean charges of an element differed by 0.01 e in the median, and by about 0.3 e at most, in perchlorates, where our DFT code's match a calculation with all the electrons."}, "notes": ["A Bader charge is not an oxidation state: in a salt it's usually smaller, and in an alloy it also counts how the atoms share the space.", "Our own script averages the atoms' charges, and gives any maximum of the density on a bond between two like atoms of a non-metal or metalloid to those atoms.", "The values leave out spin–orbit coupling.", "The remaining notes are on the crystal's structure and ground state.", "With spin–orbit coupling a gap in r²SCAN is usually too narrow, so it needn't be nearer the real one than the gap without."], "values": {"mean_charges_e": {"Bi": 1.91, "In": 1.95, "O": -1.29}, "mean_basin_volumes_Å3": {"Bi": 18.5, "In": 11.8, "O": 13.5}}, "structure": {"cell": {"a": 5.964, "b": 5.624, "c": 8.437}, "sites": [["Bi", "4a", 0.062, 0.0049, 0], ["In", "4a", 0.0023, 0.5024, 0.2208], ["O", "4a", 0.0457, 0.6109, 0.4619], ["O", "4a", 0.1671, 0.163, 0.2253], ["O", "4a", 0.2046, 0.1971, 0.6427]], "relaxed_in": "r²SCAN", "starting_structure": "a calculated one from the Materials Project"}, "ground_state": {"method": "r²SCAN", "program": "our DFT code", "energy_above_hull_meV_per_atom": 29, "magnetic_order": "none"}, "notes_on_the_results": {"notes": ["The remaining notes are on the crystal's structure and ground state.", "Without spin–orbit coupling, a wide gap in r²SCAN of an oxide of Bi is typically within about 10% of the measured edge of absorption."]}, "run_times": {"this_property": ["Our DFT code, r²SCAN single point with Bader charges (20 atoms, 150 k-points): 26 s on 4 vCPUs (AMD EPYC)."]}}